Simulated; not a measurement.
{"formula": "La2Pd3InGa4", "space_group": "P-4m2", "property": "Bader charges", "method": {"name": "r²SCAN, with Bader's analysis of the density", "program": "our DFT code", "known_error": "In our tests on over 100 crystals, our DFT code's and VASP's mean charges of an element differed by 0.01 e in the median, and by about 0.3 e at most, in perchlorates, where our DFT code's match a calculation with all the electrons."}, "notes": ["Sites are numbered by element in the order of the structure's list, and are given only where an element's atoms differ by 0.05 e or more.", "A Bader charge is not an oxidation state: in a salt it's usually smaller, and in an alloy it also counts how the atoms share the space.", "Our own script averages the atoms' charges, and gives any maximum of the density on a bond between two like atoms of a non-metal or metalloid to those atoms.", "Electrons between the atoms, as in an electride, count as an atom's unless the density has a maximum there."], "structure": {"cell": {"a": 4.366, "c": 10.714}, "sites": [["La", "2g", 0, 0.5, 0.261], ["Pd", "1a", 0, 0, 0], ["Pd", "2g", 0, 0.5, 0.6213], ["In", "1b", 0.5, 0.5, 0], ["Ga", "1c", 0.5, 0.5, 0.5], ["Ga", "1d", 0, 0, 0.5], ["Ga", "2g", 0, 0.5, 0.8528]], "relaxed_in": "r²SCAN", "starting_structure": "a calculated one from the Alexandria database"}, "values": {"mean_charges_e": {"La": 1.58, "Pd": -1.02, "In": -0.02, "Ga": -0.02}, "charges_of_unlike_sites_e": {"Pd1": -0.84, "Pd2": -1.11, "Ga1": 0.15, "Ga2": 0.14, "Ga3": -0.19}, "mean_basin_volumes_Å3": {"La": 22.5, "Pd": 22.6, "In": 21.8, "Ga": 17.4}}, "ground_state": {"method": "r²SCAN", "program": "our DFT code", "energy_above_hull_meV_per_atom": 25, "magnetic_order": "none"}, "run_times": {"this_property": ["Our DFT code, r²SCAN single point with Bader charges (10 atoms, 432 k-points): 42 s on 4 vCPUs (AMD EPYC)."]}}